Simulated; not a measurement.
{"formula": "Ti2RhCu", "space_group": "I4/mmm", "property": "Bader charges", "method": {"name": "r²SCAN, with Bader's analysis of the density", "program": "our DFT code", "known_error": "In our tests on over 100 crystals, our DFT code's and VASP's mean charges of an element differed by 0.01 e in the median, and by about 0.3 e at most, in perchlorates, where our DFT code's match a calculation with all the electrons."}, "notes": ["A Bader charge is not an oxidation state: in a salt it's usually smaller, and in an alloy it also counts how the atoms share the space.", "Our own script averages the atoms' charges, and gives any maximum of the density on a bond between two like atoms of a non-metal or metalloid to those atoms.", "Electrons between the atoms, as in an electride, count as an atom's unless the density has a maximum there."], "caution": "The crystal's structure or ground state is in some doubt; see the notes after the results.", "structure": {"cell": {"a": 6.239, "c": 5.971}, "sites": [["Ti", "8h", 0.2445, 0.2445, 0], ["Rh", "4d", 0, 0.5, 0.25], ["Cu", "4e", 0, 0, 0.2753]], "relaxed_in": "r²SCAN", "starting_structure": "a calculated one from the Alexandria database"}, "values": {"mean_charges_e": {"Ti": 1.37, "Rh": -1.75, "Cu": -0.98}, "mean_basin_volumes_Å3": {"Ti": 10.2, "Rh": 21.4, "Cu": 16.3}}, "ground_state": {"method": "r²SCAN", "program": "our DFT code", "energy_above_hull_meV_per_atom": 72, "magnetic_order": "ferromagnetic", "kind_of_order_is_decided_in_this_method": false}, "notes_on_the_results": {"notes": ["The remaining notes are on the crystal's structure and ground state.", "The magnetic order is undecided, since the lowest states are too close to rank with confidence. DFT often gives a metal weak moments that the real one lacks, so this one's may not be real."]}, "run_times": {"this_property": ["Our DFT code, r²SCAN single point with Bader charges (8 atoms, 768 k-points, spin-polarised): 92 s on 4 vCPUs (Intel Xeon)."]}}